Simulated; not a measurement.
{"formula": "Ni4Sb3Te5", "space_group": "R3", "property": "relaxed structure and formation energy", "method": {"name": "r²SCAN", "program": "dft", "known_error": "On compounds other than oxides and halides in our tests, it missed measured formation enthalpies by 0.06 eV per atom and volumes by 1.6% on average. Its competing phases and elements may have used any of our builds. Put on one zero, their energies agreed within 0.13 meV per atom in nine of ten, but about one magnetic run in fifty ended in another state."}, "notes": ["A learned potential took the relaxation's first steps, and DFT finished it. No distortion of lower symmetry was looked for, except any that an order of spins or orbitals brings, so the crystal may be unstable against one.", "The values with spin–orbit coupling rest on a further run, with no atom moved. All the others leave it out.", "The hull is built from a list of measured and predicted phases of these elements, in the same method. Most of those were relaxed by a learned potential and then loosely by DFT, which in a few left the potential's cell as it was.", "In our tests the cohesive energies of 22 transition metals missed by 0.4 eV per atom on average, and a compound carries its elements' errors in proportion.", "The states at the Fermi level are averaged over about 0.1 eV.", "A label such as Ni1 counts that element's sites, in the structure's order.", "The formation energy is relative to ferromagnetic fcc Ni, rhombohedral Sb and trigonal Te.", "Our list of phases has no other structure of this formula, so none was compared."], "structure": {"cell": {"a": 8.956, "c": 11.063}, "sites": [["Ni", "3a", 0, 0, 0], ["Ni", "9b", 0.0002, 0.4994, 1.0003], ["Sb", "9b", 0.0912, 0.4132, 0.5441], ["Te", "3a", 0, 0, 0.3661], ["Te", "3a", 0, 0, 0.6378], ["Te", "9b", 0.0068, 0.7538, 0.1241]], "relaxed_in": "r²SCAN", "before_relaxation": {"source": "a calculated one, made by putting other elements into a structure from the Materials Project or the Crystallography Open Database and relaxing it with the learned potential PET-OMat", "space_group": "R3", "cell": {"a": 8.974, "c": 11.076}, "sites": [["Ni", "3a", 0, 0, 0], ["Ni", "9b", 0.0009, 0.5012, 0.9999], ["Sb", "9b", 0.0911, 0.4108, 0.5444], ["Te", "3a", 0, 0, 0.3664], ["Te", "3a", 0, 0, 0.6388], ["Te", "9b", 0.0095, 0.7558, 0.1223]]}}, "values": {"formation_energy_eV_per_atom": -0.181, "energy_above_hull_meV_per_atom": 65, "cohesive_energy_eV_per_atom": 3.31, "band_gap_eV": 0.0, "states_at_fermi_level_per_eV_per_atom": 0.51, "unenhanced_sommerfeld_coefficient_mJ_per_K2_per_mol_of_atoms": 1.21, "density_g_per_cm3": 8.03, "volume_Å3_per_atom": 21.35, "magnetic_order": "none", "formation_energy_with_spin_orbit_eV_per_atom": -0.175, "band_gap_with_spin_orbit_eV": 0.0, "states_at_fermi_level_with_spin_orbit_per_eV_per_atom": 0.52, "dimensions_of_bonding": 3, "is_polar": true, "nearest_neighbours_Å": {"Ni–Sb": 2.6, "Ni–Te": 2.61}, "neighbours": {"Ni1": "3 Sb at 2.60 Å and 3 Te at 2.62 Å", "Ni2": "4 Te (2 at 2.61 and 2 at 2.63 Å) and 2 Sb at 2.62 and 2.63 Å [NiTe₄, with angles of 83 to 179°]", "Sb": "3 Ni (1 at 2.60, 1 at 2.62 and 1 at 2.63 Å) and 7 Te (1 at 2.89 and 6 at 3.46 to 3.54 Å) [2 more Te at 3.90 Å]", "Te1": "3 Ni at 2.61 Å and 1 Te at 3.01 Å", "Te2": "3 Ni at 2.61 Å, 1 Te at 3.01 Å and 6 Sb (3 at 3.46 and 3 at 3.52 Å)", "Te3": "3 Ni (1 at 2.62 and 2 at 2.63 Å) and 5 Sb (1 at 2.89 and 4 at 3.48 to 3.54 Å)"}, "shortest_distances_of_other_pairs_Å": {"Sb–Sb": 3.85}, "lowest_mixture_of_other_formulas": [{"formula": "Ni2SbTe2", "space_group": "P6_3/mmc", "share_of_atoms": 0.801, "formation_energy_eV_per_atom": -0.272, "structure_is_from": "the Materials Project"}, {"formula": "Sb2Te3", "space_group": "R-3m", "share_of_atoms": 0.16, "formation_energy_eV_per_atom": -0.126, "structure_is_from": "the Materials Project"}, {"formula": "NiSb2", "space_group": "Pnnm", "share_of_atoms": 0.038, "formation_energy_eV_per_atom": -0.193, "structure_is_from": "the Materials Project"}], "energy_above_that_mixture_meV_per_atom": 65}, "notes_on_the_results": {"notes": ["Through its 3 Te, Ni1 shares edges with 6 Sb, and corners with 6 Ni (Ni–Te–Ni 117 to 118°) and 3 Sb. Through its 4 Te, Ni2 shares a face with 1 Sb, edges with 4 Sb, and corners with 8 Ni (Ni–Te–Ni 117 to 118°) and 5 Sb. Through its 7 Te, Sb shares faces with 1 Ni and 4 Sb, edges with 6 Ni and 4 Sb, and corners with 6 Ni and 10 Sb.", "No lower state came from starting with parallel or opposed spins."]}, "run_times": {"relaxation_and_ground_state": ["The learned potential PET-OMat, first guess at the structure, which DFT may not use (12 atoms): 9 s on 4 vCPUs (AMD EPYC).", "r²SCAN single point, 3 runs (12 atoms): from 21 s (54 k-points, spin-polarised) to 59 s (128 k-points, spin-polarised, light settings) on 4 vCPUs, summing to 1.9 min.", "r²SCAN single point, 9 runs: from 9 s (12 atoms, 128 k-points, spin-polarised, light settings) to 53 s (24 atoms, 64 k-points, spin-polarised, light settings) on 16 vCPUs, summing to 4.0 min.", "r²SCAN relaxation (12 atoms, 175 k-points, 6 steps): 11 s on 16 vCPUs (AMD EPYC).", "r²SCAN single point with band energies (12 atoms, 196 k-points, bands at 148 k-points): 25 s on 16 vCPUs (AMD EPYC).", "r²SCAN single point with density of states (12 atoms, 81 k-points, 648-point k-mesh for the density of states): 40 s on 16 vCPUs (AMD EPYC).", "r²SCAN+SOC single point with density of states (12 atoms, 81 k-points, 648-point k-mesh for the density of states): 47 s on 16 vCPUs (AMD EPYC).", "Together these used 1.7 vCPU-hours."]}}